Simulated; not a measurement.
{"formula": "La2CoCu3", "space_group": "Pmm2", "property": "orbital make-up of the electronic states", "method": {"name": "r²SCAN, with Löwdin's projections of the states", "program": "our DFT code", "known_error": "In our tests on 61 crystals, our DFT code and VASP agreed within 0.05 eV on a centre and 1 point on a share nine times in ten, but another choice of orbitals often changes a share by 10 to 60% of itself, and typically moves a centre by 0.1 eV, or by 0.3 for an early metal's d and 0.7 for a metal's p."}, "notes": ["Our DFT code projects the states on free atoms' orbitals, made orthogonal by Löwdin's method, and our own script averages over energy, so counts and shares are approximate.", "A shell's centre is the mean energy of the middle 80% of its filled states, over all its element's atoms, and its marks are the means around their 10% and 90% points. Its count includes its share of the bonds, so a formally empty shell has one too.", "Energies are from the Fermi level, and states are counted down to −12 eV, or −17 for La 5d. A shell may have gaps between its marks, so its centre is a mean and needn't be a level. Weight in a distant band can pull a mark far out, and the centre too.", "Densities of states are of both spins, and are converged to about 5%, except beside narrow peaks and in dips. Those at the Fermi level are averaged over about 0.1 eV, so beside a steep edge they take in its tail.", "The rest of the states lies in shells that aren't named, such as most elements' outer s, or in no orbital, as between the atoms. Most metals' empty p shells aren't projected on, so their neighbours' counts and shares take in part of that weight.", "The d shell of La is wide enough to take in part of the neighbours' states, so its weight in the filled states and at the Fermi level can be too high.", "The f shell of La is empty in the free atom, so its count is mixed in from other states, and its weight in the filled states and at the Fermi level depends much on the projection.", "The remaining notes are on the crystal's structure and ground state.", "r²SCAN puts the magnetic metals Cr, Fe and Co too low in energy beside many of their compounds, so one that has been made can seem unstable, most of all where that element is among its competing phases.", "r²SCAN can give a metal moments that are too large, or that the real one lacks, and can choose the wrong order."], "structure": {"cell": {"a": 3.908, "b": 4.368, "c": 7.199}, "sites": [["La", "1a", 0, 0, 0], ["La", "1b", 0, 0.5, 0.4825], ["Co", "1c", 0.5, 0, 0.3167], ["Cu", "1c", 0.5, 0, 0.6545], ["Cu", "1d", 0.5, 0.5, 0.1589], ["Cu", "1d", 0.5, 0.5, 0.8186]], "relaxed_in": "r²SCAN", "starting_structure": "a calculated one from the Alexandria database"}, "values": {"filled_shells": {"La 5d": {"electrons_per_atom": 2.4, "centre_eV": -2.2, "lower_mark_eV": -4.5, "upper_mark_eV": -0.3}, "La 4f": {"electrons_per_atom": 0.2, "centre_eV": -1.79, "lower_mark_eV": -3.7, "upper_mark_eV": -0.3}, "Co 3d": {"electrons_per_atom": 7.8, "centre_eV": -1.89, "lower_mark_eV": -3.5, "upper_mark_eV": -0.7}, "Cu 3d": {"electrons_per_atom": 9.7, "centre_eV": -3.19, "lower_mark_eV": -3.8, "upper_mark_eV": -2.3}}, "states_at_the_fermi_level_per_eV_per_atom": 0.64, "mean_states_per_eV_per_atom_in_ranges_from_the_fermi_level": {"−1.5 to 0 eV": 0.8, "−0.3 to 0 eV": 0.56, "0 to 0.3 eV": 0.67, "0 to 1.5 eV": 0.96}, "shares_at_the_fermi_level_percent": {"La 5d": 49, "Co 3d": 12, "Cu 3d": 6, "La 4f": 5, "the rest": 28}, "states_at_the_fermi_level_per_eV_per_atom_of_its_element": {"La 5d": 0.94, "La 4f": 0.087, "Co 3d": 0.48, "Cu 3d": 0.075}}, "ground_state": {"method": "r²SCAN", "program": "our DFT code", "energy_above_hull_meV_per_atom": 76, "magnetic_order": "antiferromagnetic"}, "notes_on_the_results": {"notes": ["Within 1.5 eV of the Fermi level the density of states, per eV and atom and averaged over about 0.1 eV, is highest (1.46) at +1.15 eV. Within 1.5 eV of the Fermi level it is lowest (0.55) at −0.20 eV."]}, "run_times": {"this_property": ["Our DFT code, r²SCAN single point with density of states (12 atoms, 216 k-points, 1,275-point k-mesh for the density of states, spin-polarised): 1.7 min on 16 vCPUs (AMD EPYC)."]}}